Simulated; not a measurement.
{"formula": "C12H14O16Zn3", "space_group": "P-1", "property": "relaxed structure and formation energy", "method": {"name": "r²SCAN+rVV10", "program": "dft", "known_error": "On molecular and organic crystals with hydrogen in our tests, none with a Hubbard U, it put 14 formation energies 0.1 eV per atom below their measured enthalpies, and made volumes 5% too small, on average. Its competing phases and elements may have used one too. Put on one zero, their energies agreed within 0.13 meV per atom in nine of ten, but about one magnetic run in fifty ended in another state."}, "notes": ["The hull is built from a list of measured and predicted phases of these elements, in the same method. Most of those were relaxed by a learned potential and then loosely by DFT, which in a few left the potential's cell as it was.", "The formation energy leaves out zero-point energy, which matters with so much hydrogen.", "An organic compound can lie far above the hull and still keep, since its bonds change only over high barriers.", "The groups are judged by their atoms' distances, and leave out bonds to metals.", "A label such as Zn1 counts that element's sites, in the structure's order.", "The formation energy is relative to hcp Zn, H₂ molecules, graphite and O₂ molecules.", "Our list of phases has no other structure of this formula, so none was compared.", "The gap in r²SCAN+rVV10 is typically 20 to 30% too narrow, by our tests."], "structure": {"cell": {"a": 6.369, "b": 6.989, "c": 9.673, "alpha": 84.36, "beta": 77.54, "gamma": 79.83}, "sites": [["Zn", "1a", 0, 0, 0], ["Zn", "2i", 0.4464, 0.7684, 0.3392], ["H", "2i", 0.0639, 0.4574, 0.7357], ["H", "2i", 0.1169, 0.408, 0.3618], ["H", "2i", 0.2093, 0.5092, 0.056], ["H", "2i", 0.2124, 0.7672, 0.8141], ["H", "2i", 0.2748, 0.0504, 0.6134], ["H", "2i", 0.3338, 0.1841, 0.4793], ["H", "2i", 0.4071, 0.3389, 0.1186], ["C", "2i", 0.0076, 0.6058, 0.6964], ["C", "2i", 0.0832, 0.2657, 0.1785], ["C", "2i", 0.1734, 0.0573, 0.2294], ["C", "2i", 0.1972, 0.6792, 0.5956], ["C", "2i", 0.2617, 0.353, 0.073], ["C", "2i", 0.3304, 0.2684, 0.9289], ["O", "2i", 0.0898, 0.7441, 0.8939], ["O", "2i", 0.133, 0.9148, 0.177], ["O", "2i", 0.2516, 0.6178, 0.4719], ["O", "2i", 0.2839, 0.1089, 0.9049], ["O", "2i", 0.2951, 0.7971, 0.6381], ["O", "2i", 0.2917, 0.0408, 0.3215], ["O", "2i", 0.3022, 0.1833, 0.5825], ["O", "2i", 0.4416, 0.3691, 0.8333]], "relaxed_in": "r²SCAN+rVV10", "before_relaxation": {"source": "a measured one from the Crystallography Open Database", "space_group": "P-1", "cell": {"a": 6.465, "b": 7.267, "c": 9.695, "alpha": 85.27, "beta": 77.31, "gamma": 80.99}, "sites": [["Zn", "1a", 0, 0, 0], ["Zn", "2i", 0.4315, 0.7863, 0.328], ["H", "2i", 0.0624, 0.4913, 0.7244], ["H", "2i", 0.1033, 0.3924, 0.3569], ["H", "2i", 0.1908, 0.4827, 0.0582], ["H", "2i", 0.191, 0.763, 0.827], ["H", "2i", 0.2715, 0.0927, 0.6115], ["H", "2i", 0.3514, 0.2004, 0.4949], ["H", "2i", 0.3698, 0.3527, 0.1189], ["C", "2i", 0.0112, 0.6162, 0.6913], ["C", "2i", 0.0768, 0.2625, 0.1818], ["C", "2i", 0.1701, 0.0658, 0.2287], ["C", "2i", 0.1926, 0.6935, 0.5875], ["C", "2i", 0.2481, 0.3533, 0.0755], ["C", "2i", 0.3282, 0.2647, 0.934], ["O", "2i", 0.0943, 0.7534, 0.8893], ["O", "2i", 0.1257, 0.9263, 0.1797], ["O", "2i", 0.2314, 0.6491, 0.4612], ["O", "2i", 0.2747, 0.1149, 0.9084], ["O", "2i", 0.2934, 0.8023, 0.6299], ["O", "2i", 0.2952, 0.0518, 0.3133], ["O", "2i", 0.3172, 0.1961, 0.5848], ["O", "2i", 0.4538, 0.3523, 0.843]]}}, "values": {"formation_energy_eV_per_atom": -0.916, "energy_above_hull_meV_per_atom": 123, "cohesive_energy_eV_per_atom": 4.82, "band_gap_eV": 5.07, "gap_is_direct": false, "least_direct_gap_eV": 5.1, "density_g_per_cm3": 2.45, "volume_Å3_per_atom": 9.18, "magnetic_order": "none", "covalent_groups_of_non_metals_per_formula_unit": {"C6H5O7": 2, "H2O": 2}, "dimensions_of_bonding": 2, "is_polar": false, "nearest_neighbours_Å": {"H–O": 0.97, "H–C": 1.09, "C–O": 1.25, "Zn–O": 1.94}, "neighbours": {"Zn1": "6 O (2 at 2.06 and 4 at 2.08 Å) [ZnO₆ octahedron, angles 80 to 100°]", "Zn2": "4 O at 1.94 to 2.00 Å [ZnO₄ tetrahedron, angles 100 to 118°]", "H1, H2, H3 and H7": "1 C at 1.09 Å", "H4 and H5": "1 O at 0.98 to 1.00 Å, facing 1 O at 1.67 to 1.75 Å (O–H···O 146 to 164°)", "H6": "1 O at 0.97 Å, facing 1 O at 1.99 Å (O–H···O 141°)", "C1 and C5": "2 H at 1.09 Å (105 to 106° apart) and 2 C at 1.51 to 1.53 Å (C–C–C 112 to 116°)", "C2": "1 O at 1.44 Å and 3 C (2 at 1.53 and 1 at 1.54 Å)", "C3, C4 and C6": "2 O at 1.25 to 1.27 Å (122 to 123° apart) and 1 C at 1.51 to 1.54 Å", "O1": "1 H at 1.00 Å, 1 C at 1.44 Å and 1 Zn at 2.08 Å (C–O–Zn 106°)", "O2, O3, O4, O6 and O8": "1 C at 1.25 to 1.27 Å and 1 Zn at 1.94 to 2.08 Å (C–O–Zn 111 to 125°)", "O5": "1 C at 1.26 Å", "O7": "2 H at 0.97 and 0.98 Å (104° apart) and 1 Zn at 2.00 Å"}, "lowest_mixture_of_other_formulas": [{"formula": "H2O", "space_group": "R-3", "share_of_atoms": 0.467, "formation_energy_eV_per_atom": -1.067, "structure_is_from": "the Materials Project"}, {"formula": "ZnCO3", "space_group": "R-3c", "share_of_atoms": 0.333, "formation_energy_eV_per_atom": -1.623, "structure_is_from": "the Materials Project"}, {"formula": "C", "share_of_atoms": 0.2}], "energy_above_that_mixture_meV_per_atom": 123}, "measured": ["Measured at 298 K: a = 6.465 Å, b = 7.267 Å, c = 9.695 Å, α = 85.27°, β = 77.31° and γ = 80.99° (Li et al., Acta Crystallographica E, 2009; COD 2220895). The relaxed volume is 5.8% smaller. In the measured cell, the relaxed fractional coordinates put the farthest atom 0.30 Å from its measured place.", "Measured: volume 9.74 Å³/atom (298 K, diffraction)."], "notes_on_the_results": {"notes": ["DFT reaches this structure both by itself and after a learned potential has taken the relaxation's first steps. No distortion of lower symmetry was looked for, except any that an order of spins or orbitals brings, so the crystal may be unstable against one.", "Its volume ends 6% smaller than in the measured structure from which it began. The calculation leaves out thermal and zero-point expansion.", "The strongest bonds, judged by their lengths, form layers, and the shortest contact between those is H–O at 2.27 Å. Between atoms other than H it is O–O at 3.10 Å.", "No moments survive from a start with parallel spins.", "The band gap is indirect, from a point near k = (−0.19, 0.22, 0.3) to a point near k = (0.19, −0.04, 0.21). The least direct gap lies at a point near k = (0.14, −0.08, 0.19). Here k is in the reciprocal axes of the conventional cell."]}, "run_times": {"relaxation_and_ground_state": ["The learned potential PET-MAD, first guess at the structure, which DFT may not use (45 atoms): 35 s on 4 vCPUs (AMD EPYC).", "r²SCAN+rVV10 single point, 2 runs (45 atoms, 24 k-points, spin-polarised): 17 to 18 s each on 16 vCPUs (AMD EPYC).", "r²SCAN+rVV10 relaxation, 4 runs (45 atoms): from 19 s (108 k-points, 2 steps) to 27 s (24 k-points, 14 steps) on 16 vCPUs (AMD EPYC), summing to 86 s.", "r²SCAN+rVV10 single point with band energies, 3 runs (45 atoms, 30 k-points): from 16 s (bands at 30 k-points) to 41 s (bands at 115 k-points) on 16 vCPUs (AMD EPYC), summing to 83 s.", "Together these used 57 vCPU-minutes."]}}